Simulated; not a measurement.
{"material": "Pm-3m YbPd(110) on Fd-3m LiZn(110)", "family": "joints between two conductors", "design": {"substrate": "LiZn", "film": "YbPd", "fit": 1}, "method": "One abrupt interface between two stoichiometric slabs in vacuum, at 0 K, with the film strained to the substrate. Indices are on the axes of each space group's standard setting. Each crystal was relaxed beforehand in r²SCAN+rVV10 in VASP. The learned potential PET-MAD ranked its faces and endings, and with D3 chose the arrangement, and but for magnetic metals and some other magnets set the film's thinning and inner displacements and each slab's far face, which DFT holds as they are. r²SCAN+rVV10 in our DFT code (PAW, 480 eV, dipole correction) relaxed up to 6 Å on each side of the interface, and the same atoms of each slab alone, for up to three pairs of endings. The values are those of the pair with the highest work of separation less the cost of its two cuts, which is the potential's less what the bare slabs gain in DFT.", "check_against_measurements": {"summary": "The works were compared with published values for 30 pairs. The 6 pairs of solid elements, whose values rest on estimated surface energies, were 0.27 J/m² off (root mean square), but the 24 of a metal on a carbide, nitride or boride, mostly measured as liquid drops and then raised by 28% (the median by which the solid metals' calculated surface energies exceed their liquids' measured surface tensions), were 1.3 J/m² too high on average, and their differences hardly beat predicting none (1.15 against 1.26 J/m²). The work functions of 41 faces, nearly all of elements, were 0.31 eV off, and 0.11 eV too low on average. Works between other compounds, and the distance, are unchecked. About a fifth of the library was added after this comparison: most of its magnets, ordered alloys and semimetals, every crystal of over 24 atoms, and those with Pr, Nd or a noble gas.", "properties": {"work of separation": {"bar": "missed, with an error in a change of 1.18 J/m², against a bar of 0.45 and 1.44 for predicting no change", "least_change_taken_as_resolved": "1.45 J/m²"}, "contact potential": {"bar": "missed, with an error in a change of 0.41 eV, against a bar of 0.30 and 0.82 for predicting no change", "least_change_taken_as_resolved": "0.45 eV"}}}, "warnings": ["Nothing tests how far the two crystals would react in time, or whether this interface could be grown. Other faces, endings or oxygen contents can give very different values."], "substrate": {"formula": "LiZn", "space_group": "Fd-3m", "lattice_lengths_A": [6.076, 6.076, 6.076], "face": "(110)", "cells_in_the_ending": 1, "outer_planes_before_relaxing": "Li₂Zn₂, Li₂Zn₂ at 2.1 Å", "on_the_relaxed_bare_face": "each element's outermost atom lies at a depth of 0.0 Å for Li and 0.3 Å for Zn", "bare_work_function_eV": 3.88}, "film": {"formula": "YbPd", "space_group": "Pm-3m", "lattice_lengths_A": [3.39, 3.39, 3.39], "face": "(110)", "cells_in_the_ending": 1, "outer_planes_before_relaxing": "YbPd, YbPd at 2.4 Å", "on_the_relaxed_bare_face": "each element's outermost atom lies at a depth of 0.0 Å for Yb and 0.3 Å for Pd", "note": "The lattice lengths are the unstrained crystal's, and the bare levels the strained film's.", "bare_work_function_eV": 3.35}, "fit": "3 cells of YbPd(110) on 2 of LiZn(110), with [1-11] along [001], in 52.2 Å² and 78 atoms; the film is strained by +3.5% and +3.5% in the plane and −3.4% along its normal", "values": {"work_of_separation_J_per_m2": 1.93, "shortest_distance_across_A": 2.61, "contact_potential_eV": -0.54}, "standard_errors": {}, "definitions": {"work_of_separation_J_per_m2": "The energy to part the interface into two relaxed slabs, with the film still strained.", "shortest_distance_across_A": "The shortest distance between an atom of the substrate and one of the film.", "contact_potential_eV": "The film's work function less the substrate's, on the bare faces that join."}, "search": ["the learned potential PET-MAD, with D3's dispersion, relaxed 32 placings, and has a work of separation of 1.85 J/m² for this one", "LiZn ends, before relaxing and in one cell of its face, in Li₂Zn₂, Li₂Zn₂ at 2.1 Å", "YbPd ends, before relaxing and in one cell of its face, in YbPd, YbPd at 2.4 Å", "the potential has no spin, and was given Ca in place of Yb"], "other_endings": [], "bonding": "shortest distance across 2.61 Å (Pd–Zn, the film's atom first); contacts within 1.17 times their covalent radii and 0.7 Å of both atoms' shortest: Pd–Zn 7.7 per nm² at 2.61–2.63 Å, Pd–Li 7.7 per nm² at 2.76–2.87 Å, Yb–Li 7.7 per nm² at 2.88–2.89 Å, Yb–Zn 7.7 per nm² at 2.99–3.01 Å", "structure": {"cell_A": [[0.0, 6.076, 0.0], [-8.593, 0.0, 0.0], [0.0, 0.0, 36.0]], "symbols": "Li Li Zn Zn Li Li Zn Zn Li Li Zn Zn Li Li Zn Zn Li Li Zn Zn Li Li Zn Zn Li Li Zn Zn Li Li Zn Zn Li Li Zn Zn Li Li Zn Zn Li Li Zn Zn Li Li Zn Zn Yb Pd Yb Pd Yb Pd Yb Pd Yb Pd Yb Pd Yb Pd Yb Pd Yb Pd Yb Pd Yb Pd Yb Pd Yb Pd Yb Pd Yb Pd", "substrate_atoms": 48, "positions_from_the_learned_potential_A": [[-4.29, 4.68, 6.52], [-2.15, 2.92, 6.51], [-2.15, 0.12, 6.79], [-4.3, 1.4, 6.79], [-2.15, 1.59, 8.86], [-4.3, 6.0, 8.87], [-4.3, 3.08, 8.69], [-2.15, 4.52, 8.69], [-4.29, 4.52, 10.89], [-2.15, 3.07, 10.89], [-2.15, 6.05, 10.86], [-4.3, 1.55, 10.86], [-2.13, 1.5, 12.96], [-4.31, 0.02, 12.96], [-4.28, 3.01, 13.0], [-2.16, 4.59, 12.99], [-4.3, 4.57, 15.03], [-2.14, 3.03, 15.02], [-2.15, 0.03, 15.13], [-4.28, 1.48, 15.14], [-2.07, 1.74, 17.2], [-4.35, 5.86, 17.23], [-4.31, 3.07, 17.17], [-2.12, 4.53, 17.16], [-8.59, 4.68, 6.52], [-6.44, 2.92, 6.51], [-6.44, 0.12, 6.79], [-8.59, 1.4, 6.79], [-6.44, 1.59, 8.86], [-8.59, 6.0, 8.87], [-0.0, 3.08, 8.69], [-6.44, 4.52, 8.69], [-8.59, 4.52, 10.89], [-6.44, 3.07, 10.89], [-6.44, 6.05, 10.86], [-8.59, 1.55, 10.86], [-6.45, 1.54, 12.96], [-8.58, 6.06, 12.96], [-0.0, 3.06, 13.0], [-6.43, 4.54, 13.0], [-0.01, 4.57, 15.15], [-6.42, 3.02, 15.15], [-6.45, 6.07, 15.05], [-8.58, 1.53, 15.04], [-6.41, 1.35, 17.22], [-0.01, 0.16, 17.2], [-8.49, 3.01, 17.2], [-6.53, 4.59, 17.2], [-0.35, 4.83, 29.49], [-0.35, 1.78, 29.1], [-7.51, 0.78, 26.87], [-1.78, 5.84, 27.05], [-0.35, 4.83, 24.47], [-0.35, 1.79, 24.47], [-7.51, 0.77, 22.01], [-1.77, 5.83, 22.04], [-0.34, 4.74, 19.67], [-0.3, 1.68, 19.43], [-3.21, 0.77, 29.49], [-3.22, 3.81, 29.1], [-1.78, 2.8, 26.87], [-4.64, 1.79, 27.05], [-3.21, 0.78, 24.47], [-3.21, 3.81, 24.47], [-1.77, 2.8, 22.02], [-4.65, 1.8, 22.05], [-3.2, 0.8, 19.72], [-3.24, 3.86, 19.42], [-6.08, 2.8, 29.49], [-6.08, 5.83, 29.1], [-4.64, 4.83, 26.87], [-7.51, 3.81, 27.05], [-6.08, 2.8, 24.47], [-6.08, 5.84, 24.47], [-4.64, 4.84, 22.03], [-7.5, 3.82, 22.09], [-6.09, 2.86, 19.68], [-6.09, 5.89, 19.45]], "relaxed_positions_A": [[-4.29, 4.68, 6.52], [-2.15, 2.92, 6.51], [-2.15, 0.12, 6.79], [-4.3, 1.4, 6.79], [-2.15, 1.59, 8.86], [-4.3, 6.0, 8.87], [-4.3, 3.08, 8.69], [-2.15, 4.52, 8.69], [-4.29, 4.52, 10.89], [-2.15, 3.07, 10.89], [-2.15, 6.05, 10.86], [-4.3, 1.55, 10.86], [-2.13, 1.5, 12.98], [-4.31, 0.03, 12.98], [-4.29, 3.01, 13.01], [-2.15, 4.59, 13.01], [-4.29, 4.56, 15.07], [-2.14, 3.04, 15.07], [-2.15, 0.02, 15.19], [-4.28, 1.5, 15.2], [-2.07, 1.72, 17.27], [-4.35, 5.87, 17.28], [-4.31, 3.03, 17.28], [-2.11, 4.57, 17.28], [-8.59, 4.68, 6.52], [-6.44, 2.92, 6.51], [-6.44, 0.12, 6.79], [-8.59, 1.4, 6.79], [-6.44, 1.59, 8.86], [-8.59, 6.0, 8.87], [-0.0, 3.08, 8.69], [-6.44, 4.52, 8.69], [-8.59, 4.52, 10.89], [-6.44, 3.07, 10.89], [-6.44, 6.05, 10.86], [-8.59, 1.55, 10.86], [-6.46, 1.54, 12.99], [-8.57, 6.06, 12.99], [-0.0, 3.05, 13.01], [-6.44, 4.55, 13.01], [-0.02, 4.56, 15.19], [-6.41, 3.03, 15.19], [-6.45, 6.05, 15.1], [-8.58, 1.55, 15.09], [-6.41, 1.34, 17.26], [-0.01, 0.18, 17.26], [-8.5, 3.0, 17.3], [-6.52, 4.6, 17.3], [-0.35, 4.82, 29.42], [-0.35, 1.78, 29.02], [-7.51, 0.77, 26.8], [-1.78, 5.84, 26.98], [-0.35, 4.83, 24.4], [-0.35, 1.79, 24.4], [-7.51, 0.77, 21.99], [-1.77, 5.82, 22.03], [-0.34, 4.75, 19.69], [-0.33, 1.71, 19.55], [-3.21, 0.77, 29.42], [-3.22, 3.81, 29.02], [-1.78, 2.8, 26.8], [-4.64, 1.79, 26.98], [-3.21, 0.78, 24.4], [-3.21, 3.81, 24.4], [-1.78, 2.79, 22.0], [-4.66, 1.81, 22.04], [-3.21, 0.79, 19.74], [-3.22, 3.83, 19.52], [-6.08, 2.8, 29.42], [-6.08, 5.83, 29.02], [-4.64, 4.82, 26.8], [-7.51, 3.81, 26.98], [-6.08, 2.8, 24.4], [-6.08, 5.84, 24.4], [-4.64, 4.83, 22.0], [-7.51, 3.81, 22.07], [-6.1, 2.86, 19.7], [-6.09, 5.89, 19.55]], "largest_force_eV_per_A": 0.011}, "run_times": ["structure search with the learned potential PET-MAD and D3 (78 atoms): 112 s on 16 vCPUs (AMD EPYC).", "r²SCAN+rVV10 relaxation of a slab in our DFT code, 2 runs (30 to 78 atoms): 348 to 4,917 s each on 16 vCPUs (AMD EPYC).", "r²SCAN+rVV10 single point of a slab in our DFT code, 2 runs (30 to 78 atoms): 132 to 657 s each on 16 vCPUs (AMD EPYC).", "r²SCAN+rVV10 relaxation of a slab in our DFT code (48 atoms): 29 s on 16 vCPUs (AMD EPYC).", "r²SCAN+rVV10 single point of a slab in our DFT code (48 atoms): 29 s on 16 vCPUs (AMD EPYC)."]}